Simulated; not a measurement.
{"formula": "SrLa2Ge6", "space_group": "P6/mmm", "property": "optical response and colour of a metal", "method": {"name": "r²SCAN", "program": "dft", "known_error": "In our tests on 21 metals, its reflectance near 633 nm missed the measured one by 4 percentage points in the median, but by 19 to 28 in copper, TiN and AuAl₂, and in an earlier test by 38 in VN."}, "notes": ["The spectrum is that of independent particles, without local fields or spin–orbit coupling. The free electrons' damping isn't calculated, but taken as 0.1 eV. The transitions between bands are smeared by 0.1 eV, and their lifetimes, which would smooth peaks and dips, are left out.", "A reflectance is a flat surface's at normal incidence, and the colour is that of its mirror reflection in daylight. They and ε are means over polarisations. The film is free-standing and has that mean ε, and the sunlight is AM1.5G. The sphere is far smaller than the wavelength, and a value for a range is a mean over photon energy.", "r²SCAN misplaces the f levels of La, so the transitions from or to them are unreliable.", "The lowest plasmon is taken as the first energy at which ε₁ rises through zero with an ε₂ under 2, or under 5 if that zero is sharp. The strongest peak of energy loss can lie far higher. Over 8 eV ε₁ often grazes zero, so the plasmon can be many eV wide, and another zero could have counted. Its energy hasn't been tested against measurement."], "structure": {"cell": {"a": 7.654, "c": 4.357}, "sites": [["Sr", "1a", 0, 0, 0], ["La", "2c", "1/3", "2/3", 0], ["Ge", "6k", 0.3359, 0, 0.5]], "relaxed_in": "r²SCAN", "starting_structure": "a calculated one from the Alexandria database"}, "values": {"unscreened_plasma_energy_of_free_electrons_eV": 4.73, "least_unscreened_plasma_energy_over_polarisations_eV": 4.07, "polarisation_of_plasmon_and_onset": "across c", "lowest_plasmon_eV": 13.51, "interband_onset_eV": null, "reflectance_percent": {"450 nm": 54, "550 nm": 57, "633 nm": 58, "650 nm": 59}, "permittivity_at_633_nm": {"ε1": -9.4, "ε2": 20}, "interband_ε2": {"0.5 eV": 35, "0.75 eV": 35, "1 eV": 43, "1.25 eV": 37, "1.5 eV": 26, "2 eV": 19, "3 eV": 9.5, "5 eV": 6.8}, "plasmonic_quality_−ε1/ε2_at_633_nm": 0.47, "colour_CIELAB": {"L*": 80, "a*": -1, "b*": 3, "C*": 3}, "sunlight_absorbed_by_an_opaque_piece_percent": 39, "daylight_through_a_10_nm_film_percent": 25, "width_of_hyperbolic_range_eV": 0.0, "absorption_of_a_small_sphere_in_water_um2_per_um3": {"400 to 700 nm": 17, "700 to 1350 nm": 5.7}, "mean_interband_ε2_from_800_to_2500_nm": 35}, "ground_state": {"method": "r²SCAN", "program": "dft", "energy_above_hull_meV_per_atom": 69, "magnetic_order": "none"}, "notes_on_the_results": {"notes": ["The free electrons' plasma energy is 4.73 eV (5.0 across c and 4.1 along c). The plasmon is given for light polarised across c, where the crystal conducts best. With the transitions between bands, the lowest plasmon lies at 13.51 eV, where that polarisation's ε₁ rises through zero and ε₂, with the free electrons' part, is 0.21.", "For light polarised across c, the ε₂ of the transitions between bands is already over 1 at 0.3 eV, the lowest energy that is looked at, so no onset is given. A clear window, in which it stays under 1 just above the plasmon, is looked for only where the plasmon lies under 5 eV.", "At 633 nm, by axis, ε is −14 + 26i across c and 0.73 + 7.4i along c. Depending on the polarisation, it reflects 69% across c and 35% along c, a contrast of 34 points.", "The absorption of a small sphere of it in water has no strong, clear peak between 0.5 and 5 eV, but rises to 68 μm² per μm³ by 5 eV. The sphere's plasmon needs ε₁ near −3.5 and a small ε₂.", "From 1.91 eV to 5.98 eV, ε₁ is negative for one polarisation and positive for another. But to count as hyperbolic it has to be larger in size than ε₂ in both, and no such range is 0.05 eV wide. Within that stretch it comes nearest at 3.12 eV, where ε is −5.2 + 9.9i across c and 3.7 + 8.1i along c."]}, "run_times": {"this_property": ["r²SCAN single point with independent-particle optics (9 atoms, 360 k-points, 151 bands, k·p interpolation between the k-points): 2.0 min on 4 vCPUs (AMD EPYC)."]}}